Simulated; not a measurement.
{"formula": "Ba2Mg2Bi2Sb", "space_group": "C2/m", "property": "Mössbauer parameters", "of": {"nucleus": "121Sb"}, "method": {"name": "r²SCAN+rVV10", "program": "dft", "known_error": "In our tests its isomer shifts missed 16 measured ones by 0.5 mm/s on average, and its quadrupole couplings missed 83 measured ones of various elements, three of them Sb's, by 10% in the median."}, "notes": ["The parameters are for atoms at rest. Velocities are for the γ ray of 37.13 keV. The coupling is eQVzz, for the ground level's tabulated quadrupole moment Q of −543 mb (Stone, IAEA, INDC(NDS)-0833, 2021).", "The hyperfine field rests on the calculated magnetic order, leaves out its orbital and dipolar parts, and isn't given as a value. At Sb in Pd₂MnSb it was 15% too large (Phys. Rev. C 13, OSTI 7362589).", "The isomer shift is against InSb, from the density at the nucleus by a straight line that is fitted to the measured shifts of 16 sites. In our tests that line put InSb itself at +0.47 mm/s, and not at zero. How well it ranks similar crystals hasn't been tested.", "Spin–orbit coupling is left out, which can move the gradients at and beside Bi and Sb. In our tests it moved some heavy elements' by next to nothing, and Bi's in Bi₂Se₃ by over half.", "The gradients are those of the magnetic state, whose order, uneven filling of the orbitals or slight distortion can give a site a gradient or an asymmetry that the structure's symmetry forbids.", "The remaining notes are on the crystal's structure and ground state.", "Without spin–orbit coupling, the gap in r²SCAN+rVV10 of a compound of Pb, Bi or Po can be far wider than the real one, as it is in PbTe and Bi₂Te₃.", "r²SCAN+rVV10 can choose the wrong magnetic order, or give one to a crystal that really has none."], "structure": {"cell": {"a": 14.393, "b": 4.897, "c": 8.863, "beta": 127.56}, "sites": [["Ba", "4i", 0.4393, 0, 0.1956], ["Mg", "4i", 0.2137, 0, 0.3486], ["Bi", "4i", 0.1639, 0, 0.6327], ["Sb", "2a", 0, 0, 0]], "relaxed_in": "r²SCAN+rVV10", "starting_structure": "a calculated one from the Alexandria database"}, "values": {"sites": {"Sb": {"isomer_shift_mm_per_s": 1.06, "quadrupole_coupling_mm_per_s": -5.87, "Vzz_1e21_V_per_m2": 13.4, "asymmetry": 0.06, "Vzz_axis": "at 18° to its shortest bond (to Mg)", "contact_hyperfine_field_T": null}}}, "ground_state": {"method": "r²SCAN+rVV10", "program": "dft", "energy_above_hull_meV_per_atom": 107, "magnetic_order": "antiferromagnetic"}, "notes_on_the_results": {"notes": ["At Sb the calculation gives a contact hyperfine field of zero.", "By Löwdin's projections, Sb's valence shell holds 1.61 s and 4.34 p electrons, of which the p orbital along the axis of Vzz holds 1.45 electrons, and the two across it 1.44 each on average. These counts move charge from anions to cations, so they compare only between sites with like neighbours, and to about 0.03 electron. In our tests an imbalance of under 0.2 electron followed the gradient poorly. In a few test crystals an s electron was worth about −19 mm/s of shift, and a p electron +1."]}, "run_times": {"this_property": ["r²SCAN+rVV10 single point with electric field gradients (14 atoms, 180 k-points, spin-polarised): 66 s on 16 vCPUs (Intel Xeon).", "r²SCAN+rVV10 single point (14 atoms, 180 k-points, spin-polarised): 52 s on 16 vCPUs (AMD EPYC).", "Together these used 31 vCPU-minutes."]}}